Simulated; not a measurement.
{"material": "amorphous Si₂Y₂O₇ on InGaAs₂", "family": "amorphous insulators on silicon, germanium and other cubic channels", "design": {"channel": "InGaAs2", "host": "Y", "guest": "Si", "share": 0.5, "nitrogen": 0}, "what": "one periodic stack of amorphous Si₂Y₂O₇ and InGaAs₂(001), with two interfaces", "formula": "Ga24In24Y26As40O103Si26", "method": "A stack is periodic, with two abrupt interfaces on InGaAs₂(001), and has no native oxide, interlayer, hydrogen or fixed charge. Both of the channel's faces end in Ga and In. The insulator has just enough extra anions to take the electrons of the faces' cut bonds. The channel is an unstrained, ordered cell of eight atoms, and not a random alloy. The insulator was melted and quenched between the faces by the learned potential PET-MAD, with every mass set to 25 u, under restraints that keep the channel whole, its back bonds free of anions, the anions apart and the film unpolarised. Then r²SCAN relaxed it for up to about eight steps at one k-point, with the channel's inner planes held, and lined up the two sides by the potentials at their atoms. The insulator's edges are medians over 6 cells of the glass alone, which PET-MAD quenched and r²SCAN relaxed. They are from PBE0 with 1/ε∞ of exact exchange, in one snapshot of PET-MAD's zero-point and 300 K vibrations. The channel's edges are HSE06's at r²SCAN's lattice, with the valence edge raised as spin–orbit coupling raises r²SCAN's. The code is our DFT code, but for the channel's lattice and spin–orbit shift and the glass's ε∞, which are VASP's.", "check_against_measurements": {"summary": "This method failed its check, against internal photoemission from one group on 12 channels and photoemission from seven groups on silicon. Between channels, a change in the insulator's conduction edge over the channel's valence edge was 0.68 eV off (root mean square), where 0.5 was allowed and predicting no change gives 0.70. A change of insulator was 0.69 eV off for electrons, against 0.64, and 0.87 for holes, against 0.92. Without silica, both were about twice as far off as predicting no change. Against internal photoemission, the conduction edges of insulators other than silica lay 0.5 eV too low on silicon, on average, and 0.5 eV too high on germanium. Barriers for holes were 0.7 eV too high on average, and Al₂O₃'s and HfO₂'s on silicon 0.9 to 2.3 eV too high. Nine of the alloy channels weren't compared, SiGe among them. The channel's gap, which the barrier for electrons subtracts, is unchecked, as are the density, the permittivity and the bonds.", "properties": {}}, "caveats": ["The potential feels no long-range field, and it sets where the ions near the interface end up, and so the interface's dipole. Melting eight pairs again in r²SCAN moved their mean barriers by up to 0.7 eV, and the standard errors leave that out.", "A stack has a gap if r²SCAN gives it over 0.3 eV at its one k-point. The others are averaged in, and the mean is unsound if they are the majority.", "By our own rule, a cell is partly crystallised if its cations' strongest Bragg peak is over half a perfect crystal's. Glassy ones have 0.15 to 0.4 of it, and some lie between.", "The hybrid's gaps of these glasses can miss those of real films by about 2 eV either way. Silica's is 9.9 eV against a measured 8.9 (Afanas'ev and Stesmans, 2000)."], "this_stack": {"electron_barrier_ev": 3.093, "hole_barrier_ev": 3.685, "r2scan_gap_at_one_k_point_ev": 1.513}, "mean_of_all_stacks": {"electron_barrier_ev": 3.57, "hole_barrier_ev": 3.207, "percent_with_a_gap": 100.0}, "partly_crystallised": false, "strongest_bragg_peak_of_the_cations": 0.238, "mean_atom_of_the_channel_faces": {"bonds_to_insulator_anions": 2.375, "bonds_to_insulator_cations": 0.0, "bonds_along_the_face": 0.0, "share_with_under_four_bonds": 0.0}, "largest_force_left_ev_angstrom": 0.052, "quench_ps": 13.8, "structure_from_learned_potential": {"lattice_angstrom": [[11.782, 0.0, 0.0], [0.0, 11.782, 0.0], [0.0, 0.0, 31.728]], "sites_fractional": [["Ga", 0.9946, 0.0241, 0.4607], ["In", 0.2658, 0.2537, 0.4558], ["Ga", 0.0176, 0.5033, 0.4547], ["In", 0.2582, 0.774, 0.4685], ["Ga", 0.495, 0.9589, 0.4704], ["In", 0.721, 0.2477, 0.4693], ["Ga", 0.4689, 0.4888, 0.46], ["In", 0.7468, 0.7429, 0.4708], ["As", 0.1224, 0.3699, 0.4112], ["As", 0.3966, 0.1079, 0.4208], ["As", 0.1078, 0.8796, 0.4208], ["As", 0.3777, 0.6387, 0.4184], ["As", 0.6117, 0.3831, 0.4191], ["As", 0.8674, 0.1381, 0.4185], ["As", 0.6197, 0.8638, 0.42], ["As", 0.8844, 0.6307, 0.4188], ["Ga", 0.996, 0.2499, 0.3704], ["In", 0.2494, 0.0006, 0.3728], ["Ga", 0.9996, 0.7522, 0.3719], ["In", 0.2542, 0.5051, 0.3702], ["Ga", 0.5006, 0.2469, 0.3732], ["In", 0.7481, 0.9989, 0.372], ["Ga", 0.5002, 0.7493, 0.371], ["In", 0.7519, 0.5029, 0.3721], ["As", 0.1151, 0.125, 0.3249], ["As", 0.385, 0.375, 0.3249], ["As", 0.1151, 0.625, 0.3249], ["As", 0.385, 0.875, 0.3249], ["As", 0.6151, 0.125, 0.3249], ["As", 0.885, 0.375, 0.3249], ["As", 0.6151, 0.625, 0.3249], ["As", 0.885, 0.875, 0.3249], ["Ga", 0.0, 0.0, 0.2785], ["In", 0.25, 0.25, 0.2785], ["Ga", 0.0, 0.5, 0.2785], ["In", 0.25, 0.75, 0.2785], ["Ga", 0.5, 0.0, 0.2785], ["In", 0.75, 0.25, 0.2785], ["Ga", 0.5, 0.5, 0.2785], ["In", 0.75, 0.75, 0.2785], ["As", 0.1151, 0.375, 0.2321], ["As", 0.385, 0.125, 0.2321], ["As", 0.1151, 0.875, 0.2321], ["As", 0.385, 0.625, 0.2321], ["As", 0.6151, 0.375, 0.2321], ["As", 0.885, 0.125, 0.2321], ["As", 0.6151, 0.875, 0.2321], ["As", 0.885, 0.625, 0.2321], ["Ga", 0.0, 0.25, 0.1857], ["In", 0.25, 0.0, 0.1857], ["Ga", 0.0, 0.75, 0.1857], ["In", 0.25, 0.5, 0.1857], ["Ga", 0.5, 0.25, 0.1857], ["In", 0.75, 0.0, 0.1857], ["Ga", 0.5, 0.75, 0.1857], ["In", 0.75, 0.5, 0.1857], ["As", 0.1151, 0.125, 0.1392], ["As", 0.385, 0.375, 0.1392], ["As", 0.1151, 0.625, 0.1392], ["As", 0.385, 0.875, 0.1392], ["As", 0.6151, 0.125, 0.1392], ["As", 0.885, 0.375, 0.1392], ["As", 0.6151, 0.625, 0.1392], ["As", 0.885, 0.875, 0.1392], ["Ga", 0.0054, 0.9986, 0.0923], ["In", 0.2562, 0.2521, 0.0863], ["Ga", 0.9979, 0.5055, 0.0924], ["In", 0.2519, 0.7519, 0.0918], ["Ga", 0.4964, 0.0054, 0.093], ["In", 0.7609, 0.2437, 0.092], ["Ga", 0.4963, 0.4985, 0.0928], ["In", 0.7551, 0.7448, 0.0929], ["As", 0.1284, 0.4091, 0.0437], ["As", 0.3842, 0.1084, 0.0388], ["As", 0.1142, 0.8725, 0.0461], ["As", 0.386, 0.6298, 0.042], ["As", 0.613, 0.3651, 0.0499], ["As", 0.9011, 0.1278, 0.0428], ["As", 0.6287, 0.8898, 0.0511], ["As", 0.8761, 0.6138, 0.044], ["Ga", 0.0382, 0.2575, 0.0044], ["In", 0.2085, 0.008, 0.9894], ["Ga", 0.9874, 0.7479, 0.9984], ["In", 0.2247, 0.5632, 0.9853], ["Ga", 0.5432, 0.207, 0.0036], ["In", 0.774, 0.9819, 0.9965], ["Ga", 0.5237, 0.7585, 0.0084], ["In", 0.704, 0.5067, 0.9979], ["Y", 0.7735, 0.6727, 0.673], ["Y", 0.827, 0.1622, 0.588], ["Si", 0.2257, 0.5411, 0.7075], ["O", 0.9488, 0.503, 0.8956], ["Y", 0.9735, 0.1151, 0.7595], ["Y", 0.2093, 0.2931, 0.7434], ["O", 0.3149, 0.8368, 0.7892], ["O", 0.1063, 0.1259, 0.4782], ["O", 0.6406, 0.1537, 0.5733], ["O", 0.1455, 0.874, 0.644], ["O", 0.9988, 0.2408, 0.5412], ["Si", 0.3889, 0.0882, 0.8766], ["Si", 0.8833, 0.9022, 0.5467], ["O", 0.2217, 0.4968, 0.756], ["Si", 0.4756, 0.3989, 0.9417], ["Y", 0.7401, 0.2692, 0.6981], ["O", 0.233, 0.3503, 0.6026], ["O", 0.0103, 0.3244, 0.6415], ["O", 0.2866, 0.5923, 0.9211], ["O", 0.5897, 0.2742, 0.8515], ["Si", 0.1142, 0.1763, 0.5259], ["O", 0.275, 0.8836, 0.9479], ["O", 0.1065, 0.2033, 0.8614], ["Si", 0.7114, 0.7187, 0.861], ["O", 0.6508, 0.6091, 0.8387], ["Si", 0.737, 0.7435, 0.9495], ["O", 0.3891, 0.2526, 0.7334], ["O", 0.7547, 0.2728, 0.6311], ["O", 0.3417, 0.3808, 0.9508], ["O", 0.4824, 0.5295, 0.5176], ["O", 0.3667, 0.2491, 0.6518], ["O", 0.4863, 0.073, 0.8383], ["O", 0.7036, 0.6043, 0.7607], ["Y", 0.4835, 0.8626, 0.8136], ["O", 0.442, 0.2987, 0.5684], ["Si", 0.01, 0.2101, 0.6688], ["Y", 0.9667, 0.9242, 0.6631], ["Si", 0.5901, 0.5883, 0.7907], ["O", 0.1796, 0.4188, 0.8778], ["Y", 0.4543, 0.6521, 0.6481], ["O", 0.6645, 0.6889, 0.9885], ["O", 0.8477, 0.7873, 0.5227], ["O", 0.825, 0.0092, 0.7968], ["Y", 0.3158, 0.1684, 0.5873], ["O", 0.9721, 0.887, 0.5854], ["Si", 0.2836, 0.8925, 0.6492], ["Y", 0.2717, 0.6605, 0.7922], ["Y", 0.731, 0.1992, 0.9274], ["O", 0.5515, 0.2847, 0.9502], ["Si", 0.1222, 0.6355, 0.5384], ["O", 0.3475, 0.4014, 0.4741], ["O", 0.8653, 0.6973, 0.9504], ["O", 0.94, 0.748, 0.6941], ["O", 0.3076, 0.9838, 0.6101], ["O", 0.8673, 0.0602, 0.9255], ["O", 0.1997, 0.55, 0.5657], ["O", 0.6528, 0.1455, 0.7904], ["O", 0.1764, 0.1976, 0.9872], ["O", 0.4902, 0.6801, 0.7875], ["Y", 0.6993, 0.423, 0.8528], ["O", 0.9276, 0.3951, 0.4801], ["Si", 0.3175, 0.3778, 0.6409], ["Si", 0.3924, 0.8721, 0.9241], ["O", 0.6902, 0.0895, 0.8725], ["Si", 0.1961, 0.1465, 0.8283], ["O", 0.9138, 0.2141, 0.7063], ["Y", 0.015, 0.3636, 0.8388], ["Y", 0.4721, 0.6319, 0.908], ["O", 0.6532, 0.836, 0.8474], ["O", 0.6719, 0.6793, 0.9087], ["O", 0.9658, 0.1045, 0.6374], ["O", 0.2754, 0.251, 0.8099], ["Si", 0.7155, 0.8795, 0.6121], ["O", 0.7934, 0.2806, 0.529], ["O", 0.7773, 0.9595, 0.5749], ["O", 0.977, 0.8875, 0.8952], ["Si", 0.5659, 0.0984, 0.536], ["O", 0.4999, 0.0907, 0.6857], ["Si", 0.9014, 0.3962, 0.9222], ["O", 0.9292, 0.996, 0.5136], ["O", 0.1249, 0.1866, 0.6961], ["O", 0.088, 0.6686, 0.9629], ["O", 0.6395, 0.509, 0.5807], ["O", 0.7713, 0.9059, 0.6583], ["Si", 0.8164, 0.5138, 0.7592], ["Y", 0.451, 0.8795, 0.5686], ["O", 0.1508, 0.0822, 0.5598], ["O", 0.9307, 0.5915, 0.751], ["O", 0.5574, 0.4567, 0.7993], ["O", 0.1467, 0.6352, 0.8536], ["O", 0.9994, 0.3252, 0.9476], ["O", 0.0966, 0.5828, 0.6914], ["Y", 0.9989, 0.691, 0.8995], ["O", 0.5056, 0.6916, 0.5743], ["Si", 0.6071, 0.1443, 0.838], ["Si", 0.7103, 0.0318, 0.7684], ["O", 0.1175, 0.7328, 0.7515], ["O", 0.6121, 0.9329, 0.7649], ["Y", 0.3276, 0.4243, 0.5438], ["O", 0.0253, 0.9699, 0.7238], ["Si", 0.9145, 0.348, 0.5271], ["O", 0.9427, 0.902, 0.9777], ["O", 0.5795, 0.1648, 0.4914], ["O", 0.4774, 0.7898, 0.9529], ["Y", 0.0364, 0.4888, 0.6185], ["Y", 0.8276, 0.6139, 0.5679], ["O", 0.3493, 0.7883, 0.6251], ["Si", 0.2329, 0.5462, 0.8767], ["O", 0.5286, 0.5135, 0.9638], ["O", 0.5037, 0.4421, 0.8919], ["O", 0.6771, 0.6381, 0.5171], ["O", 0.4167, 0.4682, 0.6297], ["O", 0.3696, 0.2189, 0.8891], ["O", 0.7279, 0.8774, 0.9406], ["O", 0.2726, 0.0494, 0.8535], ["O", 0.7442, 0.7473, 0.6052], ["O", 0.4104, 0.8018, 0.879], ["O", 0.6655, 0.1218, 0.9824], ["Y", 0.5934, 0.938, 0.6913], ["Y", 0.2015, 0.2661, 0.9244], ["O", 0.7789, 0.4072, 0.9462], ["O", 0.4335, 0.0042, 0.9133], ["Y", 0.1925, 0.9183, 0.7471], ["O", 0.1477, 0.076, 0.7875], ["O", 0.3834, 0.8734, 0.4977], ["O", 0.7342, 0.0717, 0.7206], ["O", 0.0419, 0.2874, 0.7807], ["O", 0.2404, 0.4207, 0.6812], ["O", 0.5843, 0.916, 0.6158], ["O", 0.3252, 0.6293, 0.6997], ["O", 0.5897, 0.963, 0.5199], ["O", 0.8445, 0.7363, 0.8576], ["O", 0.5945, 0.735, 0.6794], ["O", 0.1869, 0.7608, 0.5305], ["O", 0.0944, 0.045, 0.9396], ["O", 0.852, 0.3149, 0.8814], ["O", 0.926, 0.4442, 0.5619], ["O", 0.3435, 0.5434, 0.8441], ["Si", 0.4582, 0.2188, 0.692], ["Si", 0.9793, 0.9765, 0.9352], ["Y", 0.1478, 0.9027, 0.575], ["O", 0.4353, 0.072, 0.5502], ["Y", 0.5872, 0.3366, 0.6067], ["Y", 0.8106, 0.9425, 0.8681], ["O", 0.2236, 0.2613, 0.5229], ["O", 0.8716, 0.5679, 0.6328], ["O", 0.0117, 0.653, 0.5671], ["O", 0.3189, 0.9185, 0.6964], ["Si", 0.574, 0.5948, 0.5481], ["O", 0.7868, 0.441, 0.7183], ["Si", 0.0204, 0.6691, 0.7235], ["O", 0.1064, 0.5908, 0.4897], ["O", 0.8297, 0.4476, 0.8042], ["O", 0.5619, 0.3047, 0.6787], ["Y", 0.4133, 0.3607, 0.8368]]}, "structure_after_r2scan": {"lattice_angstrom": [[11.782, 0.0, 0.0], [0.0, 11.782, 0.0], [0.0, 0.0, 31.728]], "sites_fractional": [["Ga", 0.9921, 0.0175, 0.4616], ["In", 0.2631, 0.2481, 0.4555], ["Ga", 0.018, 0.5, 0.4555], ["In", 0.2541, 0.7671, 0.4697], ["Ga", 0.4927, 0.9515, 0.471], ["In", 0.7177, 0.2395, 0.4685], ["Ga", 0.4648, 0.4831, 0.4603], ["In", 0.7435, 0.7365, 0.4714], ["As", 0.1198, 0.3665, 0.4117], ["As", 0.3961, 0.1035, 0.4212], ["As", 0.1056, 0.8746, 0.4218], ["As", 0.3765, 0.6357, 0.4192], ["As", 0.6088, 0.3785, 0.4196], ["As", 0.8673, 0.134, 0.4189], ["As", 0.618, 0.8588, 0.4203], ["As", 0.8847, 0.6282, 0.4197], ["Ga", 0.9942, 0.2475, 0.3703], ["In", 0.247, 0.998, 0.3734], ["Ga", 0.9979, 0.7499, 0.3719], ["In", 0.2521, 0.5028, 0.3707], ["Ga", 0.4981, 0.2443, 0.3731], ["In", 0.7461, 0.9963, 0.3724], ["Ga", 0.4981, 0.7468, 0.3709], ["In", 0.7503, 0.5005, 0.3727], ["As", 0.1151, 0.125, 0.3249], ["As", 0.385, 0.375, 0.3249], ["As", 0.1151, 0.625, 0.3249], ["As", 0.385, 0.875, 0.3249], ["As", 0.6151, 0.125, 0.3249], ["As", 0.885, 0.375, 0.3249], ["As", 0.6151, 0.625, 0.3249], ["As", 0.885, 0.875, 0.3249], ["Ga", 0.0, 0.0, 0.2785], ["In", 0.25, 0.25, 0.2785], ["Ga", 0.0, 0.5, 0.2785], ["In", 0.25, 0.75, 0.2785], ["Ga", 0.5, 0.0, 0.2785], ["In", 0.75, 0.25, 0.2785], ["Ga", 0.5, 0.5, 0.2785], ["In", 0.75, 0.75, 0.2785], ["As", 0.1151, 0.375, 0.2321], ["As", 0.385, 0.125, 0.2321], ["As", 0.1151, 0.875, 0.2321], ["As", 0.385, 0.625, 0.2321], ["As", 0.6151, 0.375, 0.2321], ["As", 0.885, 0.125, 0.2321], ["As", 0.6151, 0.875, 0.2321], ["As", 0.885, 0.625, 0.2321], ["Ga", 0.0, 0.25, 0.1857], ["In", 0.25, 0.0, 0.1857], ["Ga", 0.0, 0.75, 0.1857], ["In", 0.25, 0.5, 0.1857], ["Ga", 0.5, 0.25, 0.1857], ["In", 0.75, 0.0, 0.1857], ["Ga", 0.5, 0.75, 0.1857], ["In", 0.75, 0.5, 0.1857], ["As", 0.1151, 0.125, 0.1392], ["As", 0.385, 0.375, 0.1392], ["As", 0.1151, 0.625, 0.1392], ["As", 0.385, 0.875, 0.1392], ["As", 0.6151, 0.125, 0.1392], ["As", 0.885, 0.375, 0.1392], ["As", 0.6151, 0.625, 0.1392], ["As", 0.885, 0.875, 0.1392], ["Ga", 0.0049, 0.9979, 0.0922], ["In", 0.2569, 0.2505, 0.0866], ["Ga", 0.9984, 0.5035, 0.0924], ["In", 0.253, 0.7502, 0.0918], ["Ga", 0.4968, 0.0039, 0.0927], ["In", 0.7614, 0.2425, 0.0921], ["Ga", 0.4964, 0.4972, 0.0925], ["In", 0.7556, 0.7432, 0.093], ["As", 0.1283, 0.4045, 0.0439], ["As", 0.3809, 0.1042, 0.0393], ["As", 0.1113, 0.8675, 0.0469], ["As", 0.3832, 0.6238, 0.0419], ["As", 0.6102, 0.3605, 0.0503], ["As", 0.8978, 0.123, 0.0426], ["As", 0.6262, 0.8848, 0.0509], ["As", 0.8719, 0.6069, 0.0443], ["Ga", 0.0349, 0.252, 0.0051], ["In", 0.2053, 0.0016, 0.9903], ["Ga", 0.983, 0.7409, 0.9994], ["In", 0.2199, 0.5573, 0.986], ["Ga", 0.5415, 0.2012, 0.0046], ["In", 0.7708, 0.9741, 0.9963], ["Ga", 0.5204, 0.7521, 0.0086], ["In", 0.6987, 0.4995, 0.9973], ["Y", 0.7677, 0.6763, 0.6717], ["Y", 0.8249, 0.1532, 0.587], ["Si", 0.2199, 0.5305, 0.707], ["O", 0.9428, 0.494, 0.8967], ["Y", 0.9695, 0.1021, 0.7598], ["Y", 0.2038, 0.2834, 0.7433], ["O", 0.3069, 0.8229, 0.7892], ["O", 0.1029, 0.1206, 0.4786], ["O", 0.6389, 0.1435, 0.5728], ["O", 0.1441, 0.8686, 0.6454], ["O", 0.9954, 0.2356, 0.5412], ["Si", 0.3861, 0.0771, 0.8763], ["Si", 0.8822, 0.8926, 0.5479], ["O", 0.2144, 0.4862, 0.7557], ["Si", 0.4718, 0.3885, 0.9414], ["Y", 0.7278, 0.2429, 0.6988], ["O", 0.2281, 0.3384, 0.6023], ["O", 0.0053, 0.3175, 0.6446], ["O", 0.2811, 0.5798, 0.9215], ["O", 0.5885, 0.262, 0.8511], ["Si", 0.1112, 0.1714, 0.5259], ["O", 0.2719, 0.8752, 0.9495], ["O", 0.1031, 0.1908, 0.8616], ["Si", 0.7055, 0.708, 0.8612], ["O", 0.6482, 0.5983, 0.8382], ["Si", 0.7316, 0.7337, 0.9495], ["O", 0.3865, 0.2519, 0.7338], ["O", 0.7497, 0.2551, 0.6321], ["O", 0.3387, 0.3673, 0.9507], ["O", 0.4787, 0.5217, 0.5182], ["O", 0.362, 0.2395, 0.6523], ["O", 0.4839, 0.0615, 0.8383], ["O", 0.698, 0.5855, 0.7597], ["Y", 0.4764, 0.848, 0.8134], ["O", 0.4397, 0.2917, 0.5689], ["Si", 0.0032, 0.1998, 0.6695], ["Y", 0.9629, 0.9157, 0.6635], ["Si", 0.586, 0.5747, 0.7905], ["O", 0.1705, 0.4074, 0.8797], ["Y", 0.4493, 0.6423, 0.6478], ["O", 0.66, 0.6813, 0.9892], ["O", 0.8444, 0.7791, 0.5238], ["O", 0.8203, 0.9908, 0.7982], ["Y", 0.3141, 0.1604, 0.5862], ["O", 0.969, 0.8736, 0.5871], ["Si", 0.2824, 0.886, 0.6493], ["Y", 0.2619, 0.6475, 0.7929], ["Y", 0.726, 0.1894, 0.9279], ["O", 0.5498, 0.2764, 0.9509], ["Si", 0.1214, 0.6278, 0.54], ["O", 0.3445, 0.3953, 0.4747], ["O", 0.8597, 0.6876, 0.9513], ["O", 0.9365, 0.7404, 0.6948], ["O", 0.3051, 0.977, 0.6102], ["O", 0.8626, 0.0506, 0.9276], ["O", 0.1986, 0.5437, 0.5681], ["O", 0.6519, 0.1289, 0.7903], ["O", 0.1721, 0.1901, 0.9882], ["O", 0.4857, 0.6663, 0.7881], ["Y", 0.6952, 0.4135, 0.8544], ["O", 0.925, 0.3966, 0.4823], ["Si", 0.3118, 0.368, 0.6404], ["Si", 0.3872, 0.8618, 0.9243], ["O", 0.6872, 0.0779, 0.873], ["Si", 0.1918, 0.1342, 0.8281], ["O", 0.9055, 0.1957, 0.7064], ["Y", 0.0098, 0.3511, 0.8395], ["Y", 0.4659, 0.6214, 0.9083], ["O", 0.6455, 0.8248, 0.8484], ["O", 0.6665, 0.6676, 0.9091], ["O", 0.9631, 0.0956, 0.6369], ["O", 0.2711, 0.2384, 0.8097], ["Si", 0.71, 0.8715, 0.6117], ["O", 0.7891, 0.2729, 0.5287], ["O", 0.7767, 0.9518, 0.5761], ["O", 0.9726, 0.8784, 0.8967], ["Si", 0.5657, 0.0859, 0.5357], ["O", 0.5091, 0.0933, 0.6892], ["Si", 0.8961, 0.3867, 0.9229], ["O", 0.9317, 0.9873, 0.5158], ["O", 0.1171, 0.1752, 0.6978], ["O", 0.0839, 0.6626, 0.964], ["O", 0.6346, 0.5024, 0.5814], ["O", 0.7672, 0.8888, 0.6586], ["Si", 0.8107, 0.4942, 0.7598], ["Y", 0.447, 0.8701, 0.5682], ["O", 0.147, 0.0781, 0.5604], ["O", 0.9213, 0.5744, 0.7479], ["O", 0.553, 0.4441, 0.8005], ["O", 0.1408, 0.623, 0.8544], ["O", 0.993, 0.3175, 0.9494], ["O", 0.091, 0.572, 0.691], ["Y", 0.9935, 0.6815, 0.9003], ["O", 0.5017, 0.6847, 0.5741], ["Si", 0.6053, 0.1318, 0.8379], ["Si", 0.7071, 0.0122, 0.7692], ["O", 0.1089, 0.7179, 0.7525], ["O", 0.6053, 0.9174, 0.7658], ["Y", 0.3241, 0.4178, 0.5443], ["O", 0.0213, 0.9572, 0.7246], ["Si", 0.9092, 0.3421, 0.5278], ["O", 0.9396, 0.8941, 0.9792], ["O", 0.5811, 0.1487, 0.4906], ["O", 0.4726, 0.7794, 0.9529], ["Y", 0.0287, 0.4806, 0.6195], ["Y", 0.8232, 0.6052, 0.568], ["O", 0.3477, 0.7811, 0.626], ["Si", 0.2265, 0.5331, 0.8773], ["O", 0.5218, 0.5046, 0.9638], ["O", 0.5006, 0.431, 0.8918], ["O", 0.6747, 0.6296, 0.5176], ["O", 0.4082, 0.4606, 0.6292], ["O", 0.368, 0.2077, 0.889], ["O", 0.7226, 0.8676, 0.9408], ["O", 0.2695, 0.0382, 0.8536], ["O", 0.7343, 0.7391, 0.6038], ["O", 0.4025, 0.7904, 0.8794], ["O", 0.6637, 0.1157, 0.9842], ["Y", 0.5853, 0.9277, 0.6915], ["Y", 0.1987, 0.2545, 0.9247], ["O", 0.7722, 0.3984, 0.9462], ["O", 0.4295, 0.9935, 0.9134], ["Y", 0.1887, 0.9054, 0.7461], ["O", 0.1432, 0.0615, 0.788], ["O", 0.3804, 0.8666, 0.4983], ["O", 0.7341, 0.0475, 0.7214], ["O", 0.038, 0.2742, 0.7816], ["O", 0.2351, 0.4099, 0.681], ["O", 0.5801, 0.9115, 0.6164], ["O", 0.3188, 0.6192, 0.6994], ["O", 0.5879, 0.9492, 0.5214], ["O", 0.8385, 0.7276, 0.8592], ["O", 0.5867, 0.7283, 0.6802], ["O", 0.1837, 0.7549, 0.533], ["O", 0.0906, 0.0366, 0.9406], ["O", 0.8489, 0.3032, 0.8827], ["O", 0.9151, 0.4319, 0.5651], ["O", 0.3358, 0.5281, 0.8444], ["Si", 0.4557, 0.2186, 0.6923], ["Si", 0.9755, 0.9679, 0.9364], ["Y", 0.1432, 0.8995, 0.5753], ["O", 0.4343, 0.0637, 0.5499], ["Y", 0.5874, 0.3278, 0.6057], ["Y", 0.8063, 0.9302, 0.8691], ["O", 0.2212, 0.2552, 0.5231], ["O", 0.8656, 0.5642, 0.6341], ["O", 0.0074, 0.6397, 0.5671], ["O", 0.3213, 0.9129, 0.6964], ["Si", 0.5703, 0.5877, 0.5481], ["O", 0.7795, 0.4039, 0.725], ["Si", 0.0131, 0.656, 0.7231], ["O", 0.1105, 0.5838, 0.491], ["O", 0.8282, 0.4412, 0.8073], ["O", 0.5562, 0.3065, 0.6778], ["Y", 0.4116, 0.348, 0.8359]]}, "definitions": "The barrier for holes is the channel's valence edge less the insulator's, and that for electrons is the insulator's conduction edge less the channel's. By our own rule, the glass's valence edge passes over one filled level for every 20 anions, which in oxides usually puts it 0.2 to 0.7 eV under the highest, and with nitrogen can put it further. Its conduction edge passes over up to as many empty levels that are spread over fewer than ten atoms.", "run_times": ["r²SCAN and HSE06 on the channel's crystal in our DFT code (8 atoms): 279 s on 16 vCPUs (AMD EPYC).", "melt, quench and vibrations of the glass with PET-MAD, 6 runs (110 atoms): 1,613 to 2,934 s each on 4 vCPUs (AMD EPYC).", "r²SCAN relaxation of the glass in our DFT code, 6 runs (110 atoms): 93 to 789 s each on 16 vCPUs (AMD EPYC, Intel Xeon).", "levels of the glass in our DFT code, once with HSE06 and twice with dielectric-dependent PBE0, 6 runs (110 atoms): 239 to 396 s each on 16 vCPUs (AMD EPYC, Intel Xeon).", "melt and quench of the insulator on the channel with PET-MAD, 10 runs (243 atoms): 724 to 1,472 s each on 16 vCPUs (AMD EPYC, Intel Xeon).", "r²SCAN relaxation of the stack in our DFT code, 10 runs (243 atoms): 233 to 810 s each on 16 vCPUs (AMD EPYC, Intel Xeon)."]}